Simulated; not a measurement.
{"formula": "Mg6Ir5Cu", "space_group": "Cmmm", "property": "Mössbauer parameters", "of": {"nucleus": "193Ir"}, "method": {"name": "r²SCAN", "program": "dft", "known_error": "These runs use's own PAW data, which differ from the ground state's."}, "notes": ["Spin–orbit coupling is left out, which can move the gradients at and beside Ir. In our tests it moved some heavy elements' by next to nothing, and Bi's in Bi₂Se₃ by over half."], "caution": "Some of these results are doubtful; see the notes after them.", "values": {"sites": {"Ir1": {"isomer_shift_mm_per_s": 0.01, "quadrupole_splitting_mm_per_s": 1.83, "Vzz_1e21_V_per_m2": 11.8, "asymmetry": 0.09, "Vzz_axis": "along c"}, "Ir2": {"isomer_shift_mm_per_s": -0.25, "quadrupole_splitting_mm_per_s": null}, "Ir3": {"isomer_shift_mm_per_s": -0.2, "quadrupole_splitting_mm_per_s": -0.81, "Vzz_1e21_V_per_m2": -5.23, "asymmetry": 0.08, "Vzz_axis": "along c"}}, "mean_isomer_shift_mm_per_s": -0.18}, "structure": {"cell": {"a": 4.342, "b": 13.032, "c": 6.26}, "sites": [["Mg", "4k", 0, 0, 0.2494], ["Mg", "8n", 0, 0.3318, 0.2477], ["Ir", "2b", 0.5, 0, 0], ["Ir", "4i", 0, 0.164, 0], ["Ir", "4j", 0, 0.1648, 0.5], ["Cu", "2c", 0.5, 0, 0.5]], "relaxed_in": "r²SCAN", "starting_structure": "a calculated one from the Alexandria database"}, "ground_state": {"method": "r²SCAN", "program": "dft", "energy_above_hull_meV_per_atom": 72, "magnetic_order": "none"}, "notes_on_the_results": {"notes": ["The parameters are for atoms at rest. Velocities are for the γ ray of 73 keV. The splitting has the sign of eQVzz, for the ground level's tabulated quadrupole moment Q of +751 mb (Stone, IAEA, INDC(NDS)-0833, 2021). A site's number counts its element's sites in the structure's order.", "At Ir2 the quadrupole splitting comes out as 0.18 mm/s in size. That isn't given as a value, since a coarser mesh of k-points changes it by 0.12 mm/s.", "At Ir3, a coarser mesh of k-points changes the quadrupole splitting by 0.12 mm/s.", "By Löwdin's projections in the DFT code, Ir1's d orbitals hold 8.64 electrons, and dxy + dx²−y² − (dxz + dyz)/2 − dz² is −0.17, with z along the axis of Vzz; Ir3's d orbitals hold 8.66 electrons, and dxy + dx²−y² − (dxz + dyz)/2 − dz² is +0.06, with z along the axis of Vzz. These counts move charge from anions to cations, so they compare only between sites with like neighbours, and to about 0.03 electron. A positive imbalance makes Vzz more positive, but uneven p orbitals, which aren't counted, often outweigh it.", "The isomer shift is against Ir metal, from the density at the nucleus by a straight line that is fitted to the measured shifts of 7 sites. So few sites make the known error itself unsure, and five of them are complex ions, which we calculated in salts of our own choice."]}, "run_times": {"this_property": ["r²SCAN single point with electric field gradients (12 atoms, 1,050 k-points): 2.3 min on 4 vCPUs (Intel Xeon).", "r²SCAN single point with electric field gradients on a coarser k-mesh as a check (12 atoms, 480 k-points): 48 s on 4 vCPUs (Intel Xeon).", "r²SCAN single point (12 atoms, 480 k-points): 68 s on 4 vCPUs (Intel Xeon).", "Together these used 17 vCPU-minutes."]}}